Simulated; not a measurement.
{"formula": "La4SnSi", "space_group": "P2_1/m", "property": "orbital make-up of the electronic states", "method": {"name": "r²SCAN, with Löwdin's projections of the states", "program": "our DFT code", "known_error": "In our tests on 61 crystals, our DFT code and VASP agreed within 0.05 eV on a centre and 1 point on a share nine times in ten, but another choice of orbitals often changes a share by 10 to 60% of itself, and typically moves a centre by 0.1 eV, or by 0.3 for an early metal's d and 0.7 for a metal's p."}, "notes": ["Our DFT code projects the states on free atoms' orbitals, made orthogonal by Löwdin's method, and our own script averages over energy, so counts and shares are approximate.", "The values leave out spin–orbit coupling.", "The remaining notes are on the crystal's structure and ground state.", "r²SCAN can give a metal moments that are too large, or that the real one lacks, and can choose the wrong order."], "caution": "The crystal's structure or ground state is in some doubt; see the notes after the results.", "values": {"filled_shells": null, "shares_at_the_fermi_level_percent": null}, "structure": {"cell": {"a": 5.977, "b": 7.031, "c": 9.109, "beta": 101.16}, "sites": [["La", "2e", 0.1629, 0.25, 0.0477], ["La", "2e", 0.7917, 0.25, 0.6279], ["La", "4f", 0.3285, 0.5238, 0.7475], ["Sn", "2e", 0.2255, 0.25, 0.4181], ["Si", "2e", 0.6551, 0.25, 0.9478]], "relaxed_in": "r²SCAN", "starting_structure": "a calculated one from the Alexandria database"}, "ground_state": {"method": "r²SCAN", "program": "our DFT code", "energy_above_hull_meV_per_atom": 62, "magnetic_order": "ferromagnetic", "kind_of_order_is_decided_in_this_method": false}, "notes_on_the_results": {"notes": ["A run for this analysis departs from the ground state's: a moment differs by 0.34 μB. So one of the two isn't converged, or they are in different states. For that reason its figures, which follow, don't count as the crystal's values. Filled states per atom, of the shells that this analysis covers, with their centre, and in brackets their mean energies around the 10% and the 90% mark: La 5d, 2.2 electrons at −1.52 eV (−4.78 to −0.27); La 4f, 0.1 electrons at −1.11 eV (−3.13 to −0.15); Sn 5s, 1.4 electrons at −7.05 eV (−7.33 to −6.37); Sn 5p, 2.9 electrons at −1.79 eV (−2.70 to −0.85); Si 3p, 2.9 electrons at −1.89 eV (−2.75 to −1.00). Energies are from the Fermi level, and states are counted down to −12 eV, or −17 for La 5d, Sn 5s, Sn 5p and Si 3p. A shell may have gaps between its marks, and a little weight in a distant band can pull either one far out. The d shell of La is wide enough to take in part of its neighbours' states, so its count can be too high. The f shell of La is empty in the free atom, so what is counted in it is mixed in from other states, and depends much on the projection.", "A run for this analysis departs from the ground state's: a moment differs by 0.34 μB. So one of the two isn't converged, or they are in different states. For that reason its figures, which follow, don't count as the crystal's values. States at the Fermi level, per eV and per atom of each element: La 5d 1.019, La 4f 0.118, Sn 5s 0.023, Sn 5p 0.230 and Si 3p 0.205. So the states there are 76% La 5d, 9% La 4f, 4% Sn 5p, 4% Si 3p and 7% in other orbitals. The d shell of La is wide enough to take in part of its neighbours' states, so its share can be too high. The f shell of La is empty in the free atom, so its share depends much on the projection. All the states, of both spins, per eV and atom: 0.894 at the Fermi level. Below it they average 0.707 over 0.3 eV and 0.790 over 1.5 eV, and above it 1.014 and 1.286. Within 1.5 eV of the Fermi level, and averaged over about 0.1 eV, that density is highest (2.24) at the upper end of that range. It is lowest (0.55) at −0.95 eV.", "The remaining notes are on the crystal's structure and ground state.", "The magnetic order is undecided, since a rougher run with opposed spins, which are slight within the atomic spheres, ended near or below parallel spins and wasn't followed up."]}, "run_times": {"this_property": ["Our DFT code, r²SCAN single point with density of states (12 atoms, 120 k-points, 880-point k-mesh for the density of states, spin-polarised): 4.4 min on 16 vCPUs (AMD EPYC).", "Our DFT code, r²SCAN single point with density of states (12 atoms, 432 k-points, 880-point k-mesh for the density of states, spin-polarised): 8.6 min on 32 vCPUs (AMD EPYC).", "Together these used 5.7 vCPU-hours."]}}